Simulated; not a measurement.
{"formula": "V2MnPd6", "space_group": "C2/m", "property": "relaxed structure and formation energy", "method": {"name": "r²SCAN", "program": "dft", "known_error": "On magnetic metals in our tests, it missed measured formation enthalpies by 0.08 eV per atom and volumes by 2% on average. Its competing phases and elements may have used any of our builds. Put on one zero, their energies agreed within 0.13 meV per atom in nine of ten, but about one magnetic run in fifty ended in another state."}, "notes": ["A learned potential took the relaxation's first steps, and DFT finished it. No distortion of lower symmetry was looked for, except any that an order of spins or orbitals brings, so the crystal may be unstable against one.", "The hull is built from a list of measured and predicted phases of these elements, in the same method. Most of those were relaxed by a learned potential and then loosely by DFT, which in a few left the potential's cell as it was.", "In our tests the cohesive energies of 22 transition metals missed by 0.4 eV per atom on average, and a compound carries its elements' errors in proportion.", "The states at the Fermi level are averaged over about 0.1 eV.", "A label such as Pd1 counts that element's sites, in the structure's order.", "The formation energy is relative to bcc V, antiferromagnetic δ-Mn (lower in r²SCAN than its usual form) and fcc Pd (ferromagnetic in r²SCAN, unlike the real metal; the moments lower that metal by about 10 meV per Pd atom).", "Our list of phases has no other structure of this formula, so none was compared.", "r²SCAN can give a metal moments that are too large, or that the real one lacks, and can choose the wrong order."], "structure": {"cell": {"a": 8.623, "b": 3.932, "c": 8.177, "beta": 107.29}, "sites": [["V", "4i", 0.3252, 0, 0.7698], ["Mn", "2a", 0, 0, 0], ["Pd", "4i", 0.0013, 0, 0.3241], ["Pd", "4i", 0.3345, 0, 0.446], ["Pd", "4i", 0.3363, 0, 0.1043]], "relaxed_in": "r²SCAN", "before_relaxation": {"source": "a calculated one from the Alexandria database", "space_group": "C2/m", "cell": {"a": 8.663, "b": 3.899, "c": 8.215, "beta": 107.65}, "sites": [["V", "4i", 0.3275, 0, 0.7695], ["Mn", "2a", 0, 0, 0], ["Pd", "4i", 0.0008, 0, 0.3197], ["Pd", "4i", 0.3317, 0, 0.4414], ["Pd", "4i", 0.3356, 0, 0.1027]]}}, "values": {"formation_energy_eV_per_atom": -0.293, "energy_above_hull_meV_per_atom": 68, "cohesive_energy_eV_per_atom": 4.42, "band_gap_eV": 0.0, "states_at_fermi_level_per_eV_per_atom": 0.9, "unenhanced_sommerfeld_coefficient_mJ_per_K2_per_mol_of_atoms": 2.13, "density_g_per_cm3": 9.98, "volume_Å3_per_atom": 14.7, "magnetic_order": "ferrimagnetic", "kind_of_order_is_decided_in_this_method": true, "net_moment_μB_per_formula_unit": 0.02, "dimensions_of_bonding": 3, "is_polar": false, "nearest_neighbours_Å": {"Mn–Pd": 2.65, "V–Pd": 2.67}, "neighbours": {"V": "10 Pd at 2.67 to 2.79 Å and 2 Mn at 2.83 Å [cuboctahedron]", "Mn": "8 Pd (2 at 2.65, 4 at 2.70 and 2 at 2.77 Å) and 4 V at 2.83 Å [cuboctahedron]", "Pd1": "1 Mn at 2.65 Å, 3 V (1 at 2.69 and 2 at 2.72 Å) and 8 Pd at 2.75 to 2.88 Å [cuboctahedron]", "Pd2": "3 V (1 at 2.67 and 2 at 2.73 Å) and 9 Pd at 2.73 to 2.80 Å [cuboctahedron]", "Pd3": "3 Mn (2 at 2.70 and 1 at 2.77 Å), 4 V (1 at 2.71, 2 at 2.78 and 1 at 2.79 Å) and 5 Pd (2 at 2.73, 2 at 2.76 and 1 at 2.80 Å) [cuboctahedron]"}, "shortest_distances_of_other_pairs_Å": {"V–V": 3.93, "Mn–Mn": 3.93}, "lowest_mixture_of_other_formulas": [{"formula": "VPd2", "space_group": "Immm", "share_of_atoms": 0.667, "formation_energy_eV_per_atom": -0.314, "structure_is_from": "the Materials Project"}, {"formula": "MnPd2", "space_group": "Pnma", "share_of_atoms": 0.333, "formation_energy_eV_per_atom": -0.454, "structure_is_from": "the Materials Project"}], "energy_above_that_mixture_meV_per_atom": 68}, "run_times": {"relaxation_and_ground_state": ["The learned potential PET-OMat, first guess at the structure, which DFT may not use (9 atoms): 8 s on 4 vCPUs (Intel Xeon).", "r²SCAN single point, 3 runs (9 atoms, spin-polarised): from 11 s (72 k-points) to 36 s (240 k-points, light settings) on 4 vCPUs, summing to 70 s.", "r²SCAN single point, 12 runs (spin-polarised): from 7 s (9 atoms, 300 k-points, light settings) to 1.9 min (36 atoms, 96 k-points, light settings) on 16 vCPUs (AMD EPYC), summing to 5.2 min.", "r²SCAN relaxation (9 atoms, 300 k-points, spin-polarised, 10 steps): 4.3 min on 16 vCPUs (AMD EPYC).", "r²SCAN relaxation, 3 runs (spin-polarised): from 26 s (9 atoms, 300 k-points, 6 steps) to 2.6 min (36 atoms, 96 k-points, 7 steps) on 16 vCPUs (AMD EPYC), summing to 4.0 min.", "r²SCAN single point with band energies (9 atoms, 675 k-points, bands at 432 k-points, spin-polarised): 30 s on 16 vCPUs (AMD EPYC).", "Together these used 3.8 vCPU-hours."]}}